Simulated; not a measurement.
{"formula": "Mg2C", "space_group": "Fm-3m", "property": "point defect", "of": {"defect": "interstitial Mg"}, "method": {"name": "HSE06 supercell at one k-point, with the atoms held where r²SCAN left them after a search in PBEsol, and corrected for its size", "program": "VASP 6.6.1, with our DFT code for the band gap and the permittivities, and pydefect 0.10.1 for the correction", "known_error": "This sort of defect wasn't checked systematically, but donors' levels deeper than 0.1 eV were 0.3 eV from measured ones on average, and anion vacancies' 0.5 eV."}, "notes": ["Charges from +2 to 0 were calculated, in a supercell of 60 atoms whose images lie 10.1 Å apart. There, at one mean-value k-point, away from Γ, VASP relaxed four defect structures with PBEsol, and then, with r²SCAN, the best at each charge that the defect held. A relaxation stops, often at its first step in the second functional, once it is predicted to gain under 4 meV more in the first or 8 meV in the second, and that gain is counted. One that runs out of steps may have up to 50 meV left. The size correction (after Kumagai and Oba) uses a static permittivity of 15.1.", "Only the nearest neighbours are listed, so longer bonds may be left out.", "A shallow level's depth isn't the hybrid's own, since the model takes its mass and permittivity from the study in r²SCAN.", "The remaining notes are on the crystal's structure and ground state.", "The gap in r²SCAN is typically 20 to 30% too narrow, by our tests."], "caution": "Some of these results are doubtful; see the notes after them.", "values": {"host_band_gap_eV": 1.4, "stable_charges": [2, 1, 0], "further_charges_may_be_stable": true, "transition_levels": [{"charges": "+2/+1", "above_valence_band_eV": 1.33, "below_conduction_band_eV": 0.07, "kind": "shallow donor"}, {"charges": "+1/0", "above_valence_band_eV": 1.38, "below_conduction_band_eV": 0.02, "kind": "shallow donor"}]}, "structure": {"cell": {"a": 5.422}, "sites": [["Mg", "8c", 0.25, 0.25, 0.25], ["C", "4a", 0, 0, 0]], "relaxed_in": "r²SCAN", "starting_structure": "a calculated one from the Materials Cloud three-dimensional crystals database, as copied in the data set Massive Atomic Diversity"}, "ground_state": {"method": "r²SCAN", "program": "our DFT code", "energy_above_hull_meV_per_atom": 161, "magnetic_order": "none"}, "notes_on_the_results": {"notes": ["VASP then ran HSE06 on two of the defect's structures and on the perfect cell, with the atoms held. Those are the states that were stable in r²SCAN or might become so, and the hybrid hasn't tested any other charge. The valence-band top is the perfect cell's highest level, moved by r²SCAN's step from its k-point to the true top, and the gap of 1.4 eV is HSE06's by our DFT code.", "As the Fermi level rises through the gap, the defect's charge goes from +2 to +1, then 0. (+2/+1) is shallow: no deeper state of its electron was found, and a hydrogen-like model with a calculated band mass of 0.27 free-electron masses binds it by roughly 0.065 eV. (+1/0) is shallow: no deeper state of its electron was found, and a hydrogen-like model with a calculated band mass of 0.27 free-electron masses binds it by roughly 0.016 eV. No negative state was found to be stable in the gap.", "Counting from the valence-band top, the study from r²SCAN's energies, in the same gap, has (+2/+1) shallow, about 0.065 eV from the conduction-band bottom by a hydrogen-like model; (+1/0) shallow, about 0.016 eV from the conduction-band bottom by a hydrogen-like model.", "At a charge of +2, it has 8 Mg at 2.52 Å and 6 C at 2.61 Å.", "In HSE06 some of the charge is in a band at a charge of +1, so that state is left out.", "No run was made at a negative charge, since the search stops where PBEsol shows no level of the defect's own for more electrons, so such a state isn't ruled out.", "These further numbers aren't settled. A state at a charge of +1 isn't counted, since some of the charge is in a band. If it is counted, then by HSE06's own states, at +2 and +1, (+2/+1) lies 0.21 eV inside the conduction band. The energy of so spread an electron depends on the cell. At its one k-point, the perfect crystal's lowest empty level lies 0.81 eV above the conduction-band bottom, and the electron gains up to 0.16 eV by exchange with itself."]}, "run_times": {"this_property": ["Our DFT code, r²SCAN single point (3 atoms, 6×6×6 k-mesh): 4 s on 4 vCPUs (AMD EPYC).", "Our DFT code, HSE06 single point with band energies, 2 runs (3 atoms, 7×7×7 k-mesh): 7 s (bands at 1 k-point) and 10 s (bands at 3 k-points) on 16 vCPUs (AMD EPYC).", "Our DFT code, r²SCAN single point with band energies (3 atoms, 432 k-points, bands at 4 k-points): 4 s on 4 vCPUs (AMD EPYC).", "Our DFT code, r²SCAN DFPT Γ-point phonons, permittivity and Born charges with their ground state (3 atoms, 7×7×7 k-mesh, further k-points of its own for the field's response): 9 s on 4 vCPUs (AMD EPYC).", "pydefect, finite-size charge corrections, 6 runs: 2 to 3 s each on 4 vCPUs, summing to 14 s.", "Its runs, timed or not, include those on the perfect crystal, and the semilocal search for the defect's structures."]}}